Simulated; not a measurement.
{"formula": "NaLi2BP2O8", "space_group": "P-1", "property": "refractive index and optical absorption", "method": {"name": "r²SCAN by independent particles, moved to HSE06's gap, without excitons, local fields, phonons or spin–orbit coupling", "program": "dft", "known_error": "In our tests on 54 crystals with direct gaps over 1.2 eV, it missed the refractive index measured below the gap by 3% on average, while Abbe numbers were about a quarter too high, and absorption near the edge was often only half the measured."}, "notes": ["The onsets share the error of HSE06's gap. In our tests on 19 crystals other than halides to which it gave over 6 eV, HSE06 missed the measured gap, mostly an edge of absorption, by 0.65 eV on average, and was usually too narrow.", "The remaining notes are on the crystal's structure and ground state.", "The gap in r²SCAN is typically 20 to 30% too narrow, by our tests."], "values": {"refractive_index_at_long_wavelengths": 1.56, "electronic_permittivity": 2.42, "refractive_index_at_589_nm": 1.57, "refractive_index_at_589_nm_by_polarisation": {"at 42° from c": 1.56, "at 6° from b": 1.56, "at 21° from a": 1.57}, "birefringence_at_long_wavelengths": 0.015, "birefringence_at_589_nm": 0.015, "abbe_number": 92, "onset_of_direct_absorption_at_1_per_μm_eV": 8.55, "onset_above_band_gap_eV": 0.62, "onset_of_direct_absorption_at_10_per_μm_eV": 9.57, "direct_absorption_at_589_nm_per_μm": 0, "efficiency_of_an_ideal_solar_cell_0.5_μm_thick_by_direct_absorption_percent": 0.0}, "structure": {"cell": {"a": 5.422, "b": 7.381, "c": 7.983, "alpha": 76.73, "beta": 70.82, "gamma": 87.43}, "sites": [["Na", "2i", 0.2458, 0.1185, 0.2435], ["Li", "2i", 0.1905, 0.4984, 0.3575], ["Li", "2i", 0.3563, 0.4683, 0.9038], ["B", "2i", 0.2489, 0.0469, 0.7339], ["P", "2i", 0.1224, 0.7731, 0.0465], ["P", "2i", 0.3543, 0.7502, 0.5542], ["O", "2i", 0.0034, 0.8622, 0.2163], ["O", "2i", 0.0867, 0.2865, 0.0161], ["O", "2i", 0.1437, 0.6243, 0.555], ["O", "2i", 0.2243, 0.9348, 0.6074], ["O", "2i", 0.3001, 0.6213, 0.0961], ["O", "2i", 0.3032, 0.9322, 0.8935], ["O", "2i", 0.4672, 0.1827, 0.649], ["O", "2i", 0.487, 0.3347, 0.3243]], "relaxed_in": "r²SCAN", "starting_structure": "a measured one from the Crystallography Open Database"}, "ground_state": {"method": "r²SCAN", "program": "dft", "energy_above_hull_meV_per_atom": 0, "magnetic_order": "none"}, "notes_on_the_results": {"notes": ["Every transition is moved up by 1.16 eV, which makes the least direct gap 7.93 eV, as in HSE06. That is also its band gap.", "The transition across r²SCAN's least direct gap, at Γ, is forbidden or nearly so: its Kane energy 2|p|²/m is under 0.01 eV. The first transition at that point whose mean Kane energy is 1 eV or more lies 0.93 eV higher.", "Direct absorption that is under 1 per μm, but can still matter in a thick piece, begins at the least direct gap of 7.93 eV.", "Some polarisation reaches 1 per μm at 8.27 eV, and at 8.84 eV all of them do, a spread of 0.57 eV. The first polarisation lies at 46° from a and the last at 38° from a, 83° apart.", "Up to 15 eV, the mean ε₂, smoothed, has a peak of 3.3 at 12.4 eV."]}, "run_times": {"this_property": ["HSE06 single point with band energies (28 atoms, 20 k-points, bands at 6 k-points): 29 s on 16 vCPUs (AMD EPYC).", "r²SCAN single point with independent-particle optics, 2 runs (28 atoms, 75 k-points): 14 s (1 k-point for the optics, 54 empty bands) and 4.7 min (79 empty bands) on 16 vCPUs (AMD EPYC).", "Together these used 86 vCPU-minutes."]}}